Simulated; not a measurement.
{"formula": "Ga2AlVO6", "space_group": "C2/c", "property": "orbital make-up of the electronic states", "method": {"name": "r²SCAN+U (U = 1 eV on V), with Löwdin's projections of the states", "program": "our DFT code", "known_error": "In our tests on eleven compounds of Cr to Ni, VASP's U, which acts on other orbitals than our DFT code's, gave the d states 1 to 9 points more of the valence edge, in one made the lowest empty state another band's, and moved the d states' centre up by up to 0.4 eV and the anion's p down by up to 0.6 in the five where those were compared, while another choice of orbitals often changes a share by 10 to 60% of itself."}, "notes": ["Our DFT code projects the states on free atoms' orbitals, made orthogonal by Löwdin's method, and our own script averages over energy, so counts and shares are approximate.", "A shell's centre is the mean energy of the middle 80% of its filled states, over all its element's atoms, and its marks are the means around their 10% and 90% points. Its count includes its share of the bonds, so a formally empty shell has one too.", "What a shell has below the lowest energy that is counted, as in the 2s bands of N, O and F, is left out, so its count can be short.", "Energies are from the valence-band top, and states are counted down to −12 eV, or −17 for Ga 4s. A shell may have gaps between its marks, so its centre is a mean and needn't be a level. Weight in a distant band can pull a mark far out, and the centre too.", "The U lowers the filled states of the shell that it acts on and raises the empty ones, so these figures depend on its size.", "The shares of the highest filled and the lowest empty state are means over any states that are degenerate with them. Those within 0.3 eV can differ, since a flatter band nearby can outweigh that state.", "The rest of the states lies in shells that aren't named, such as most elements' outer s, or in no orbital, as between the atoms. Most metals' empty p shells aren't projected on, so their neighbours' counts and shares take in part of that weight.", "The remaining notes are on the crystal's structure and ground state.", "In our tests on oxides, the gap in r²SCAN with a U missed measured ones by 0.5 eV on average, and was about as often too wide as too narrow.", "r²SCAN+U can choose the wrong magnetic order, or give one to a crystal that really has none."], "caution": "The crystal's structure or ground state is in some doubt; see the notes after the results.", "structure": {"cell": {"a": 9.393, "b": 8.611, "c": 5.131, "beta": 97.61}, "sites": [["Ga", "8f", 0.1886, 0.0963, 0.2981], ["Al", "4e", 0, 0.7685, 0.25], ["V", "4e", 0, 0.4091, 0.25], ["O", "8f", 0.1057, 0.2517, 0.089], ["O", "8f", 0.1121, 0.4044, 0.6277], ["O", "8f", 0.129, 0.0879, 0.6292]], "relaxed_in": "r²SCAN+U (U = 1 eV on V)", "starting_structure": "a calculated one from the Alexandria database"}, "values": {"filled_shells": {"Ga 4s": {"electrons_per_atom": 0.5, "centre_eV": -7.43, "lower_mark_eV": -8.3, "upper_mark_eV": -5.0}, "Ga 4p": {"electrons_per_atom": 0.8, "centre_eV": -5.3, "lower_mark_eV": -7.1, "upper_mark_eV": -3.5}, "Al 3p": {"electrons_per_atom": 0.6, "centre_eV": -5.48, "lower_mark_eV": -7.3, "upper_mark_eV": -3.7}, "V 3d": {"electrons_per_atom": 3.1, "centre_eV": -2.08, "lower_mark_eV": -6.0, "upper_mark_eV": -0.1}, "O 2p": {"electrons_per_atom": 5.0, "centre_eV": -4.27, "lower_mark_eV": -7.0, "upper_mark_eV": -2.4}}, "shares_within_0.3_eV_of_the_valence_band_top_percent": {"V 3d": 81, "O 2p": 16, "Ga 4p": 1, "Ga 4s": 1, "the rest": 1}, "shares_within_0.3_eV_of_the_conduction_band_bottom_percent": {"V 3d": 84, "O 2p": 11, "Ga 4p": 1, "Ga 4s": 1, "the rest": 2}, "shares_of_the_highest_filled_state_percent": {"V 3d": 78, "O 2p": 20, "Al 3p": 1, "the rest": 1}, "shares_of_the_lowest_empty_state_percent": {"V 3d": 84, "O 2p": 11, "Ga 4s": 2, "the rest": 2}}, "ground_state": {"method": "r²SCAN+U", "program": "our DFT code", "energy_above_hull_meV_per_atom": 0, "magnetic_order": "antiferromagnetic"}, "notes_on_the_results": {"notes": ["The remaining notes are on the crystal's structure and ground state.", "The electrons with a U may settle in several states, and this is the lowest that a search found in this cell."]}, "run_times": {"this_property": ["Our DFT code, r²SCAN+U single point with density of states (20 atoms, 80 k-points, 891-point k-mesh for the density of states, spin-polarised): 1.8 min on 16 vCPUs (AMD EPYC)."]}}